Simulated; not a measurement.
{"series": "AlH(N(CH3)3)* → Al(N(CH3)3)* + H*, on the clean faces of conductors", "what_changes": "the face", "about": "These values are gathered from the members' own records, and the series may have further members that aren't given here. A pair of members is compared in the methods that have both. The methods disagree on it if two put it in opposite orders, each by more than any stated margin, and it's otherwise too close to tell if one is within that margin. Signs are counted likewise. A percentage is null where the mean size is within the margin. Agreement between methods doesn't show that they're right.", "quantities": [{"quantity": "the reaction's energy, in eV", "methods_and_checks": ["Plane-wave PAW DFT. rev-vdW-DF2 made the structures and vibrations, from starts that learned potentials proposed, and r²SCAN+rVV10, optB88-vdW and RPBE are single points on those structures. optB88-vdW is close kin to rev-vdW-DF2, so their agreement shows little, and RPBE has no dispersion, so it binds large fragments too weakly. A star marks what is adsorbed. Each fragment is alone in its cell on a clean face, where a film that grows is crowded and rough. Energies are electronic, with no zero-point energy unless they say so. Against 9 binding energies of H, O and small molecules on Ru, Rh and Ir, derived from measurements, the mean absolute error was 0.33 eV (29% of the mean size) in rev-vdW-DF2, 0.49 (43%) in r²SCAN+rVV10, 0.33 (29%) in optB88-vdW and 0.29 (25%) in RPBE. In rev-vdW-DF2, all of them were too strong. RPBE's error is mostly that of NH₃ and two alkanes, which it binds too weakly or not at all. In rev-vdW-DF2, 7 differences between them of over 0.2 eV (0.61 on average) were 25% off, and 100% had the right sign. So rev-vdW-DF2 missed our pass mark (0.2 eV and 25%, with differences under 50% off and 85% right in sign). Trends between faces are barely tested. No measured case had a halogen, a precursor or a large ligand, or was on Mo or a compound. In all 26 whole reactions that were checked against tabulated enthalpies (of metal halides, carbonyls and RuO₄), all four methods put the way from the gaseous precursor to the film too far uphill, by a mean 1.6 to 1.9 eV a molecule (47% to 57% of the mean size). Their spread doesn't show this error, and how it's shared among the steps is unknown."], "members": [{"member": "Al₃Sc(111)", "rev-vdW-DF2": -0.27, "r²SCAN+rVV10": -0.46, "optB88-vdW": -0.26, "RPBE": -0.33}, {"member": "Al₃Ta(110)", "rev-vdW-DF2": 0.46, "r²SCAN+rVV10": 0.58, "optB88-vdW": 0.46, "RPBE": 0.27}, {"member": "Al₃Ti(110)", "rev-vdW-DF2": 0.15, "r²SCAN+rVV10": 0.1, "optB88-vdW": 0.19, "RPBE": 0.11}, {"member": "Co(0001)", "rev-vdW-DF2": -0.2, "r²SCAN+rVV10": -0.2, "optB88-vdW": -0.17, "RPBE": -0.23}, {"member": "CoAl(110)", "rev-vdW-DF2": -0.25, "r²SCAN+rVV10": -0.23, "optB88-vdW": -0.22, "RPBE": -0.27}, {"member": "Cu(111)", "rev-vdW-DF2": 0.1, "r²SCAN+rVV10": -0.02, "optB88-vdW": 0.2, "RPBE": 0.14}, {"member": "D0₂₃-ZrAl₃(110)", "rev-vdW-DF2": 0.05, "r²SCAN+rVV10": -0.02, "optB88-vdW": 0.08, "RPBE": -0.07}, {"member": "Ir(111)", "note": "AlH(N(CH3)3)* is 0.73 eV higher in rev-vdW-DF2 in the lowest pose found with no bond past the usual limit.", "rev-vdW-DF2": 0.0, "r²SCAN+rVV10": 0.03, "optB88-vdW": 0.0, "RPBE": -0.01}, {"member": "IrAl(110)", "rev-vdW-DF2": -0.32, "r²SCAN+rVV10": -0.31, "optB88-vdW": -0.32, "RPBE": -0.35}, {"member": "Mo(110)", "rev-vdW-DF2": -0.2, "r²SCAN+rVV10": -0.23, "optB88-vdW": -0.18, "RPBE": -0.21}, {"member": "Ni(111)", "rev-vdW-DF2": -0.28, "r²SCAN+rVV10": -0.21, "optB88-vdW": -0.25, "RPBE": -0.28}, {"member": "NiAl(100)", "rev-vdW-DF2": -0.36, "r²SCAN+rVV10": -0.34, "optB88-vdW": -0.4, "RPBE": -0.45}, {"member": "NiAl(110)", "rev-vdW-DF2": -0.01, "r²SCAN+rVV10": -0.16, "optB88-vdW": 0.09, "RPBE": 0.01}, {"member": "Ni₂Al₃(10-11)", "rev-vdW-DF2": -0.28, "r²SCAN+rVV10": -0.28, "optB88-vdW": -0.31, "RPBE": -0.38}, {"member": "Pt(111)", "note": "AlH(N(CH3)3)* has a pose 0.56 eV lower in rev-vdW-DF2 that counts as broken, though its Al–H distance is only 2.26 Å, so its energy depends on where a bond is taken to end.", "rev-vdW-DF2": -0.79, "r²SCAN+rVV10": -0.97, "optB88-vdW": -0.66, "RPBE": -0.75}, {"member": "Rh(111)", "rev-vdW-DF2": -0.08, "r²SCAN+rVV10": -0.06, "optB88-vdW": -0.05, "RPBE": -0.08}, {"member": "RhAl(110)", "rev-vdW-DF2": -0.22, "r²SCAN+rVV10": -0.21, "optB88-vdW": -0.2, "RPBE": -0.23}, {"member": "Ru(0001)", "rev-vdW-DF2": -0.06, "r²SCAN+rVV10": -0.04, "optB88-vdW": -0.02, "RPBE": -0.05}, {"member": "RuAl(100)", "rev-vdW-DF2": 0.48, "r²SCAN+rVV10": 0.78, "optB88-vdW": 0.43, "RPBE": 0.17}, {"member": "RuAl(110)", "rev-vdW-DF2": 0.02, "r²SCAN+rVV10": 0.01, "optB88-vdW": 0.04, "RPBE": 0.02}, {"member": "W(110)", "rev-vdW-DF2": -0.19, "r²SCAN+rVV10": -0.26, "optB88-vdW": -0.15, "RPBE": -0.22}, {"member": "γ-TiAl(110)", "rev-vdW-DF2": -0.35, "r²SCAN+rVV10": -0.37, "optB88-vdW": -0.31, "RPBE": -0.26}, {"member": "η₂-CuAl(001)", "rev-vdW-DF2": 0.18, "r²SCAN+rVV10": 0.34, "optB88-vdW": 0.12, "RPBE": 0.1}, {"member": "θ-CuAl₂(001)", "rev-vdW-DF2": 0.16, "r²SCAN+rVV10": 0.27, "optB88-vdW": 0.13, "RPBE": 0.04}, {"member": "θ-CuAl₂(101)", "rev-vdW-DF2": -0.18, "r²SCAN+rVV10": -0.35, "optB88-vdW": -0.14, "RPBE": -0.25}], "agreement": {"margin": 0.05, "all methods but RPBE": {"on_each_member's_sign": {"agree": 18, "disagree": 1, "too_close_to_tell": 6}, "on_each_pair's_order": {"agree": 224, "disagree": 14, "too_close_to_tell": 62}}, "all methods": {"on_each_member's_sign": {"agree": 17, "disagree": 2, "too_close_to_tell": 6}, "on_each_pair's_order": {"agree": 215, "disagree": 19, "too_close_to_tell": 66}}, "r²SCAN+rVV10 against rev-vdW-DF2": {"on_each_member's_sign": {"agree": 19, "disagree": 0, "too_close_to_tell": 6}, "on_each_pair's_order": {"agree": 234, "disagree": 6, "too_close_to_tell": 60}, "mean_difference": -0.0068, "mean_absolute_difference_as_percent_of_the_mean_size": 34.6, "mean_absolute_difference_in_changes_between_members_as_percent_of_their_mean_size": 40.7}, "optB88-vdW against rev-vdW-DF2": {"on_each_member's_sign": {"agree": 19, "disagree": 0, "too_close_to_tell": 6}, "on_each_pair's_order": {"agree": 249, "disagree": 2, "too_close_to_tell": 49}, "mean_difference": 0.0216, "mean_absolute_difference_as_percent_of_the_mean_size": 17.0, "mean_absolute_difference_in_changes_between_members_as_percent_of_their_mean_size": 16.4}, "RPBE against rev-vdW-DF2": {"on_each_member's_sign": {"agree": 19, "disagree": 0, "too_close_to_tell": 6}, "on_each_pair's_order": {"agree": 237, "disagree": 4, "too_close_to_tell": 59}, "mean_difference": -0.0448, "mean_absolute_difference_as_percent_of_the_mean_size": 27.0, "mean_absolute_difference_in_changes_between_members_as_percent_of_their_mean_size": 28.5}}}, {"quantity": "the barrier, as the rise from the reactants to the highest of them, the top and the products, in eV", "methods_and_checks": ["Plane-wave PAW DFT. rev-vdW-DF2 made the structures and vibrations, from starts that learned potentials proposed, and r²SCAN+rVV10, optB88-vdW and RPBE are single points on those structures. optB88-vdW is close kin to rev-vdW-DF2, so their agreement shows little, and RPBE has no dispersion, so it binds large fragments too weakly. A star marks what is adsorbed. Each fragment is alone in its cell on a clean face, where a film that grows is crowded and rough. Energies are electronic, with no zero-point energy unless they say so. Against 15 barriers of small molecules on Ru, Rh, Ir and NiAl, derived from measurements (three are those of functionals that match molecular beams, one of them RPBE), the mean absolute error was 0.41 eV (46% of the mean size) in rev-vdW-DF2, 0.50 (55%) in r²SCAN+rVV10, 0.35 (39%) in optB88-vdW and 0.16 (18%) in RPBE. On average rev-vdW-DF2 put the 7 from the gas 0.56 eV (77%) too low, the 5 splittings on the surface 0.29 eV (31%) too low and the 3 recombinations 0.28 eV (22%) too high. In rev-vdW-DF2, 29 differences between them of over 0.2 eV (0.87 on average) were 58% off, and 86% had the right sign. So rev-vdW-DF2 missed our pass mark (0.2 eV and 25%, with differences under 50% off and 85% right in sign). RPBE met it. Trends between faces are barely tested. No measured case had a halogen, a precursor or a large ligand, or was on Mo or a silicide. In all 26 whole reactions that were checked against tabulated enthalpies (of metal halides, carbonyls and RuO₄), all four methods put the way from the gaseous precursor to the film too far uphill, by a mean 1.6 to 1.9 eV a molecule (47% to 57% of the mean size). Their spread doesn't show this error, and how it's shared among the steps is unknown."], "members": [{"member": "Al₃Sc(111)", "rev-vdW-DF2": 0.31, "r²SCAN+rVV10": 0.19, "optB88-vdW": 0.33, "RPBE": 0.32}, {"member": "Al₃Ta(110)", "note": "On a rigid slab the saddle has no imaginary mode, so its lowest one is left out of the rates.", "rev-vdW-DF2": 0.47, "r²SCAN+rVV10": 0.58, "optB88-vdW": 0.46, "RPBE": 0.43}, {"member": "Al₃Ti(110)", "note": "On a rigid slab the saddle has no imaginary mode, so its lowest one is left out of the rates.", "rev-vdW-DF2": 0.51, "r²SCAN+rVV10": 0.58, "optB88-vdW": 0.49, "RPBE": 0.5}, {"member": "Co(0001)", "rev-vdW-DF2": 0.01, "r²SCAN+rVV10": 0.05, "optB88-vdW": 0.03, "RPBE": 0.03}, {"member": "CoAl(110)", "rev-vdW-DF2": 0.03, "r²SCAN+rVV10": 0.05, "optB88-vdW": 0.04, "RPBE": 0.04}, {"member": "Cu(111)", "rev-vdW-DF2": 0.3, "r²SCAN+rVV10": 0.18, "optB88-vdW": 0.39, "RPBE": 0.38}, {"member": "D0₂₃-ZrAl₃(110)", "rev-vdW-DF2": 0.37, "r²SCAN+rVV10": 0.41, "optB88-vdW": 0.36, "RPBE": 0.34}, {"member": "Ir(111)", "note": "The Al–H distance is already 2.06 Å in the minimum before this saddle, as such a bond is stretched in the reactant too. AlH(N(CH3)3)* is 0.73 eV higher in rev-vdW-DF2 in the lowest pose found with no bond past the usual limit.", "rev-vdW-DF2": 0.14, "r²SCAN+rVV10": 0.17, "optB88-vdW": 0.16, "RPBE": 0.14}, {"member": "IrAl(110)", "note": "The Al–H distance is already 2.17 Å in the minimum before this saddle, as such a bond is stretched in the reactant too. ", "rev-vdW-DF2": 0.08, "r²SCAN+rVV10": 0.09, "optB88-vdW": 0.1, "RPBE": 0.05}, {"member": "Mo(110)", "rev-vdW-DF2": 0.04, "r²SCAN+rVV10": 0.03, "optB88-vdW": 0.05, "RPBE": 0.05}, {"member": "Ni(111)", "rev-vdW-DF2": 0.01, "r²SCAN+rVV10": 0.03, "optB88-vdW": 0.03, "RPBE": 0.01}, {"member": "NiAl(100)", "rev-vdW-DF2": 0.3, "r²SCAN+rVV10": 0.39, "optB88-vdW": 0.29, "RPBE": 0.29}, {"member": "NiAl(110)", "rev-vdW-DF2": 0.24, "r²SCAN+rVV10": 0.13, "optB88-vdW": 0.31, "RPBE": 0.29}, {"member": "Ni₂Al₃(10-11)", "rev-vdW-DF2": 0.29, "r²SCAN+rVV10": 0.33, "optB88-vdW": 0.26, "RPBE": 0.35}, {"member": "Pt(111)", "note": "The saddle's mode hardly changes the reacting Al–H distance, so it's mainly another motion, such as a turn, a slide or an approach to the slab. AlH(N(CH3)3)* has a pose 0.56 eV lower in rev-vdW-DF2 that counts as broken, though its Al–H distance is only 2.26 Å, so its energy depends on where a bond is taken to end.", "rev-vdW-DF2": 0.02, "r²SCAN+rVV10": 0.0, "optB88-vdW": 0.04, "RPBE": 0.04}, {"member": "Rh(111)", "rev-vdW-DF2": 0.04, "r²SCAN+rVV10": 0.06, "optB88-vdW": 0.06, "RPBE": 0.05}, {"member": "RhAl(110)", "rev-vdW-DF2": 0.03, "r²SCAN+rVV10": 0.04, "optB88-vdW": 0.05, "RPBE": 0.03}, {"member": "Ru(0001)", "rev-vdW-DF2": 0.08, "r²SCAN+rVV10": 0.09, "optB88-vdW": 0.1, "RPBE": 0.09}, {"member": "RuAl(100)", "r²SCAN+rVV10": 1.18, "optB88-vdW": 0.9, "RPBE": 0.7}, {"member": "RuAl(110)", "rev-vdW-DF2": 0.04, "r²SCAN+rVV10": 0.05, "optB88-vdW": 0.05, "RPBE": 0.04}, {"member": "W(110)", "rev-vdW-DF2": 0.1, "r²SCAN+rVV10": 0.09, "optB88-vdW": 0.12, "RPBE": 0.12}, {"member": "γ-TiAl(110)", "rev-vdW-DF2": 0.2, "r²SCAN+rVV10": 0.25, "optB88-vdW": 0.24, "RPBE": 0.32}, {"member": "η₂-CuAl(001)", "rev-vdW-DF2": 0.65, "r²SCAN+rVV10": 0.78, "optB88-vdW": 0.67, "RPBE": 0.62}, {"member": "θ-CuAl₂(001)", "note": "The top moves an atom of the slab by 0.81 Å, so it doesn't simply lie on the face as that was cut.", "rev-vdW-DF2": 0.38, "r²SCAN+rVV10": 0.51, "optB88-vdW": 0.26, "RPBE": 0.39}, {"member": "θ-CuAl₂(101)", "rev-vdW-DF2": 0.29, "r²SCAN+rVV10": 0.22, "optB88-vdW": 0.31, "RPBE": 0.29}]}]}